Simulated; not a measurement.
{"formula": "La2CrSbO7", "space_group": "Imma", "property": "infrared spectrum", "method": {"name": "r²SCAN+U (U = 1 eV on Cr), from the harmonic vibrations at Γ and the Born charges, with those charges from Berry phases, and with the electronic permittivity in HSE06", "program": "dft", "known_error": "In our tests of r²SCAN on 200 measured infrared and Raman lines of 41 crystals, half of the frequencies were within 1.6% and nine in ten within 7%, soft ones worst, but no intensity was compared with a measurement; none of those tests was on a magnet."}, "notes": ["In our tests HSE06's electronic permittivity was 5% below the measured one in MnO, and 7 to 25% below PBEsol+U's in four oxides.", "By symmetry, the optical modes are 6Ag + 3B1g + 6B2g + 6B3g, seen in Raman spectra alone; 13B1u + 11B2u + 11B3u, seen in infrared spectra alone; and 7Au, seen in neither.", "Only a few kinds of bond are examined in naming a mode's motion, so it may also stretch others.", "The lines are at their harmonic, transverse frequencies. Stability away from Γ wasn't calculated. Intensities are areas, averaged over directions and for a mole of the formula as it's written. A relative one has the largest as 100, and is null where symmetry forbids the line. Brackets give the direction of the field that is absorbed. Only the main shares of the kinetic energy are given.", "The values leave out spin–orbit coupling.", "The remaining notes are on the crystal's structure and ground state.", "In our tests on oxides, the gap in r²SCAN with a U missed measured ones by 0.5 eV on average, and was about as often too wide as too narrow.", "r²SCAN+U can choose the wrong magnetic order, or give one to a crystal that really has none."], "caution": "Some of these results are doubtful; see the notes after them.", "values": {"infrared_active_lines": 35, "strongest_line_cm-1": 375, "its_intensity_km_per_mol": 2153, "total_intensity_km_per_mol": 9508, "highest_polar_longitudinal_frequency_cm-1": 700, "lines": [{"frequency_cm-1": 24, "symmetry": "B2u (∥ b)", "relative_intensity": 0, "raman_active": false, "kinetic_energy": "La 98%"}, {"frequency_cm-1": 60, "symmetry": "Au", "relative_intensity": null, "raman_active": false, "kinetic_energy": "La 99%"}, {"frequency_cm-1": 79, "symmetry": "B3u (∥ a)", "relative_intensity": 0, "raman_active": false, "kinetic_energy": "La 97%"}, {"frequency_cm-1": 95, "symmetry": "B1u (∥ c)", "relative_intensity": 2, "raman_active": false, "kinetic_energy": "La 72%, Sb 18%"}, {"frequency_cm-1": 103, "symmetry": "B2u (∥ b)", "relative_intensity": 5, "raman_active": false, "kinetic_energy": "Sb 43%, La 40%"}, {"frequency_cm-1": 106, "symmetry": "Au", "relative_intensity": null, "raman_active": false, "kinetic_energy": "La 80%"}, {"frequency_cm-1": 122, "symmetry": "B3u (∥ a)", "relative_intensity": 2, "raman_active": false, "kinetic_energy": "La 54%, O 17%, Sb 16%"}, {"frequency_cm-1": 126, "symmetry": "B1u (∥ c)", "relative_intensity": 4, "raman_active": false, "kinetic_energy": "La 55%, Sb 16%, Cr 15%"}, {"frequency_cm-1": 146, "symmetry": "B2u (∥ b)", "relative_intensity": 3, "raman_active": false, "kinetic_energy": "La 81%"}, {"frequency_cm-1": 146, "symmetry": "B1u (∥ c)", "relative_intensity": 4, "raman_active": false, "kinetic_energy": "La 84%"}, {"frequency_cm-1": 155, "symmetry": "B3u (∥ a)", "relative_intensity": 9, "raman_active": false, "kinetic_energy": "La 77%"}, {"frequency_cm-1": 179, "symmetry": "B2u (∥ b)", "relative_intensity": 0, "raman_active": false, "kinetic_energy": "Sb 56%, Cr 18%, O 18%"}, {"frequency_cm-1": 193, "symmetry": "Au", "relative_intensity": null, "raman_active": false, "kinetic_energy": "Sb 53%, O 19%, Cr 19%"}, {"frequency_cm-1": 209, "symmetry": "B3u (∥ a)", "relative_intensity": 0, "raman_active": false, "kinetic_energy": "Cr 63%, Sb 18%, O 15%"}, {"frequency_cm-1": 220, "symmetry": "B2u (∥ b)", "relative_intensity": 11, "raman_active": false, "kinetic_energy": "O 43%, Sb 35%, Cr 16%"}, {"frequency_cm-1": 227, "symmetry": "B1u (∥ c)", "relative_intensity": 3, "raman_active": false, "kinetic_energy": "O 43%, Sb 32%"}, {"frequency_cm-1": 235, "symmetry": "Au", "relative_intensity": null, "raman_active": false, "kinetic_energy": "O 49%, Cr 34%"}, {"frequency_cm-1": 240, "symmetry": "B2g", "relative_intensity": null, "raman_active": true, "kinetic_energy": "O 100%"}, {"frequency_cm-1": 247, "symmetry": "B1g", "relative_intensity": null, "raman_active": true, "kinetic_energy": "O 100%"}, {"frequency_cm-1": 249, "symmetry": "B1u (∥ c)", "relative_intensity": 5, "raman_active": false, "kinetic_energy": "Sb 42%, O 33%, Cr 18%"}, {"frequency_cm-1": 257, "symmetry": "B3u (∥ a)", "relative_intensity": 10, "raman_active": false, "kinetic_energy": "Cr 52%, O 42%"}, {"frequency_cm-1": 258, "symmetry": "B1u (∥ c)", "relative_intensity": 3, "raman_active": false, "kinetic_energy": "Cr 44%, O 37%"}, {"frequency_cm-1": 265, "symmetry": "B3g", "relative_intensity": null, "raman_active": true, "kinetic_energy": "O 100%"}, {"frequency_cm-1": 285, "symmetry": "B2g", "relative_intensity": null, "raman_active": true, "kinetic_energy": "O 100%"}, {"frequency_cm-1": 295, "symmetry": "B3u (∥ a)", "relative_intensity": 3, "raman_active": false, "kinetic_energy": "O 85%"}, {"frequency_cm-1": 296, "symmetry": "B2u (∥ b)", "relative_intensity": 0, "raman_active": false, "kinetic_energy": "O 86%"}, {"frequency_cm-1": 300, "symmetry": "B1u (∥ c)", "relative_intensity": 0, "raman_active": false, "kinetic_energy": "La 86%"}, {"frequency_cm-1": 301, "symmetry": "Au", "relative_intensity": null, "raman_active": false, "kinetic_energy": "O 82%"}, {"frequency_cm-1": 308, "symmetry": "Ag", "relative_intensity": null, "raman_active": true, "kinetic_energy": "O 100%"}, {"frequency_cm-1": 322, "symmetry": "B3g", "relative_intensity": null, "raman_active": true, "kinetic_energy": "O 100%"}, {"frequency_cm-1": 322, "symmetry": "B3u (∥ a)", "relative_intensity": 2, "raman_active": false, "kinetic_energy": "O 75%"}, {"frequency_cm-1": 334, "symmetry": "Ag", "relative_intensity": null, "raman_active": true, "kinetic_energy": "O 100%"}, {"frequency_cm-1": 340, "symmetry": "B1g", "relative_intensity": null, "raman_active": true, "kinetic_energy": "O 100%"}, {"frequency_cm-1": 361, "symmetry": "B1u (∥ c)", "relative_intensity": 0, "raman_active": false, "kinetic_energy": "O 68%, Cr 26%"}, {"frequency_cm-1": 364, "symmetry": "B2u (∥ b)", "relative_intensity": 53, "raman_active": false, "kinetic_energy": "O 90%"}, {"frequency_cm-1": 368, "symmetry": "B2u (∥ b)", "relative_intensity": 58, "raman_active": false, "kinetic_energy": "O 54%, Cr 33%"}, {"frequency_cm-1": 375, "symmetry": "B3u (∥ a)", "relative_intensity": 100, "raman_active": false, "kinetic_energy": "O 73%", "motion": "stretches Cr–O"}, {"frequency_cm-1": 377, "symmetry": "B1u (∥ c)", "relative_intensity": 89, "raman_active": false, "kinetic_energy": "O 59%, Cr 29%"}, {"frequency_cm-1": 386, "symmetry": "B2u (∥ b)", "relative_intensity": 0, "raman_active": false, "kinetic_energy": "O 79%"}, {"frequency_cm-1": 397, "symmetry": "B3u (∥ a)", "relative_intensity": 4, "raman_active": false, "kinetic_energy": "O 87%"}, {"frequency_cm-1": 402, "symmetry": "B1u (∥ c)", "relative_intensity": 0, "raman_active": false, "kinetic_energy": "O 74%, Cr 18%"}, {"frequency_cm-1": 413, "symmetry": "B3g", "relative_intensity": null, "raman_active": true, "kinetic_energy": "O 100%"}, {"frequency_cm-1": 415, "symmetry": "Au", "relative_intensity": null, "raman_active": false, "kinetic_energy": "O 50%, Cr 32%, Sb 16%", "motion": "stretches Cr–O"}, {"frequency_cm-1": 417, "symmetry": "B2g", "relative_intensity": null, "raman_active": true, "kinetic_energy": "O 100%"}, {"frequency_cm-1": 418, "symmetry": "Ag", "relative_intensity": null, "raman_active": true, "kinetic_energy": "O 100%"}, {"frequency_cm-1": 422, "symmetry": "B1u (∥ c)", "relative_intensity": 5, "raman_active": false, "kinetic_energy": "O 61%, Sb 33%"}, {"frequency_cm-1": 440, "symmetry": "B3u (∥ a)", "relative_intensity": 2, "raman_active": false, "kinetic_energy": "O 80%", "motion": "stretches Cr–O"}, {"frequency_cm-1": 460, "symmetry": "B1u (∥ c)", "relative_intensity": 3, "raman_active": false, "kinetic_energy": "O 82%"}, {"frequency_cm-1": 463, "symmetry": "B2g", "relative_intensity": null, "raman_active": true, "kinetic_energy": "O 100%", "motion": "stretches Cr–O"}, {"frequency_cm-1": 496, "symmetry": "Ag", "relative_intensity": null, "raman_active": true, "kinetic_energy": "O 100%"}, {"frequency_cm-1": 522, "symmetry": "B3g", "relative_intensity": null, "raman_active": true, "kinetic_energy": "O 100%"}, {"frequency_cm-1": 538, "symmetry": "B1g", "relative_intensity": null, "raman_active": true, "kinetic_energy": "O 100%", "motion": "stretches Sb–O and Cr–O"}, {"frequency_cm-1": 541, "symmetry": "Ag", "relative_intensity": null, "raman_active": true, "kinetic_energy": "O 100%"}, {"frequency_cm-1": 554, "symmetry": "B2g", "relative_intensity": null, "raman_active": true, "kinetic_energy": "O 100%"}, {"frequency_cm-1": 562, "symmetry": "B3g", "relative_intensity": null, "raman_active": true, "kinetic_energy": "O 100%", "motion": "stretches Sb–O"}, {"frequency_cm-1": 571, "symmetry": "B1u (∥ c)", "relative_intensity": 26, "raman_active": false, "kinetic_energy": "O 92%", "motion": "stretches Sb–O"}, {"frequency_cm-1": 578, "symmetry": "B2u (∥ b)", "relative_intensity": 12, "raman_active": false, "kinetic_energy": "O 91%", "motion": "stretches Sb–O"}, {"frequency_cm-1": 602, "symmetry": "B3u (∥ a)", "relative_intensity": 19, "raman_active": false, "kinetic_energy": "O 94%", "motion": "stretches Sb–O and Cr–O"}, {"frequency_cm-1": 623, "symmetry": "Au", "relative_intensity": null, "raman_active": false, "kinetic_energy": "O 94%", "motion": "stretches Sb–O"}, {"frequency_cm-1": 649, "symmetry": "B2g", "relative_intensity": null, "raman_active": true, "kinetic_energy": "O 100%", "motion": "stretches Cr–O and Sb–O"}, {"frequency_cm-1": 665, "symmetry": "B2u (∥ b)", "relative_intensity": 6, "raman_active": false, "kinetic_energy": "O 96%", "motion": "stretches Sb–O"}, {"frequency_cm-1": 687, "symmetry": "Ag", "relative_intensity": null, "raman_active": true, "kinetic_energy": "O 100%", "motion": "stretches Sb–O and Cr–O"}, {"frequency_cm-1": 718, "symmetry": "B3g", "relative_intensity": null, "raman_active": true, "kinetic_energy": "O 100%", "motion": "stretches Sb–O"}]}, "structure": {"cell": {"a": 7.464, "b": 7.478, "c": 10.488}, "sites": [["La", "4a", 0, 0, 0], ["La", "4c", 0.25, 0.25, 0.25], ["Cr", "4d", 0.25, 0.25, 0.75], ["Sb", "4b", 0, 0, 0.5], ["O", "4e", 0, 0.25, 0.1276], ["O", "4e", 0, 0.25, 0.4263], ["O", "4e", 0, 0.25, 0.8315], ["O", "16j", 0.1956, 0.0454, 0.6248]], "relaxed_in": "r²SCAN+U (U = 1 eV on Cr)", "starting_structure": "a guess, made by putting other elements into another crystal's structure, and relaxing or resizing it with learned potentials"}, "ground_state": {"method": "r²SCAN+U", "program": "dft", "energy_above_hull_meV_per_atom": 30, "magnetic_order": "ferromagnetic", "kind_of_order_is_decided_in_this_method": false}, "notes_on_the_results": {"notes": ["The second strongest line, at 377 cm⁻¹, is 89% as strong as the strongest, so a small error could make them change places.", "The Born charges, as means over directions and each element's atoms, are 4.14 for La, 3.36 for Cr, 5.01 for Sb and −2.38 for O. A line's dipole needn't follow from the mean Born charges, since their principal values run from −3.19 to −1.82 for O.", "The remaining notes are on the crystal's structure and ground state.", "The magnetic order is undecided, since the lowest states are too close to rank with confidence.", "The gap depends on the order: in r²SCAN+U and on the same k-points, another state, with opposed spins and no net moment, has a gap that is 0.15 eV wider."]}, "run_times": {"this_property": ["r²SCAN+U finite-difference Γ-point phonons with their ground state (22 atoms, 4×4×4 k-mesh, spin-polarised): 8.2 min on 16 vCPUs (Intel Xeon).", "r²SCAN+U single point with Berry-phase polarisation, 7 runs (22 atoms, 4×4×4 k-mesh, spin-polarised): 91 s to 2.0 min each on 4 vCPUs (Intel Xeon), summing to 13 min.", "r²SCAN+U single point with Berry-phase polarisation, 17 runs (22 atoms, 4×4×4 k-mesh, spin-polarised): 16 to 61 s each on 16 vCPUs, summing to 9.8 min.", "HSE06 single point (22 atoms, 16 k-points, spin-polarised): 32 s on 16 vCPUs (Intel Xeon).", "HSE06 DFPT permittivity and Born charges with their ground state (22 atoms, 16 k-points, further k-points of its own for the field's response, spin-polarised): 4.8 min on 32 vCPUs (Intel Xeon).", "Together these used 8.4 vCPU-hours."]}}